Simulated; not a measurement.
{"material": "amorphous Hf₂Si₂O₅N₂", "defect": "N in place of O", "method": "These results are calculated by density functional theory, in the hybrid HSE06 unless a key names another functional. The film is modelled by 6 periodic cells, with no surface, which were chosen from 12 for a low energy, a wide gap and few dangling bonds. First the learned potential PET-MAD-S 1.6 quenched them from the melt at about 70 K/ps, with springs to keep hot anions from pairing. r²SCAN then aged each by keeping whichever of over 100 local disturbances lowered it, and r²SCAN+rVV10 relaxed it to zero stress. Plain r²SCAN then relaxed its atoms once more. Each site is a random O atom of a cell. The film only relaxes about the defect, and isn't melted or annealed with it, so an impurity that was there during growth may be bonded otherwise. Our plane-wave PAW DFT code relaxed each charge at fixed volume and spin, first in r²SCAN (500 eV) from distorted starts and from the neighbouring charges' structures, and then in HSE06 (450 eV) from the best of those, at Γ. Spin–orbit coupling and zero-point motion are left out. Charged cells have Kumagai and Oba's correction, and vertical levels that of Gake et al., both in our own code, with the film's dielectric constants from perturbation theory in r²SCAN, at Γ in one to three of its cells.", "known_error": "In our tests, mostly on vacancies, H and main-group guests in oxides and nitrides, a site's thermodynamic level in HSE06 moved by 0.05 eV in VASP at the same structures (root mean square), by 0.2 in a cell four times as large, and by 0.2 with 60% more starts, which moved a mean of six sites by 0.1. Most hardly moved, and a few by 1 eV or more. Those starts moved HSE06's vertical levels by 0.4 eV, and formation energies in both HSE06 and r²SCAN by 0.2, apart from two sites in Si₃N₄. Where we compared them, HSE06's gaps of such cells lay from about 1.5 eV under measured ones (SiO₂ and AlN) to about 1 over (Nb₂O₅), so whether a level near an edge is in a real film's gap isn't settled.", "check_against_measurements": "We found no measured level of an identified defect in an amorphous nitride. In HSE06, eleven vertical levels in amorphous oxides were 0.9 eV from measured absorption, photoemission and detrapping energies (root mean square), which misses our bar of 0.6, though an absorption also has the attraction that these leave out. The error in a change was 1.2 eV, against 2.1 for predicting none. HSE06's thermodynamic levels in two silicate glasses failed against redox potentials in melts: under 80% of pairs were in order, and changes were worse than predicting none. A melt compensates each charge and these cells don't, and the errors follow the defect's charge, by about 1 eV for each unit.", "definitions": "A level is the Fermi level at which two relaxed charges are equal in energy, whatever barrier lies between them. A vertical level keeps the atoms of its first charge, and has no attraction between electron and hole. Each method's edges are its own highest filled and lowest empty levels of the same cell with nothing added. They can be tail states, and they and the film's own traps can lie on the miscoordinated atoms that a fast quench leaves. U is the level at which a charge gains an electron less that at which it loses one. It is given only at sites where every carrier is on or beside the defect, so its mean needn't be the difference of the mean levels. A carrier counts as spread if under about half of it lies in a sphere of 15 atoms' volume. So small a cell can't hold a shallow, hydrogen-like state. A state with no unpaired electron is spin-restricted. Each method has its own state of each charge, which is the lowest that it found, except that one with a spread carrier has to be 0.7 eV lower to count, and one with a carrier trapped elsewhere 0.5 eV. Charges that weren't tried can be lower, as the film itself can trap further carriers. A bond is any contact within 0.45 Å of the covalent radii's sum that no third atom bridges at over 80°. Formation energies have the Fermi level at the method's own valence edge, and exchange atoms with N₂ molecules and O₂ molecules. They leave out what the glass itself gained, where undoing the defect shows a gain. An atom's spin or share is that in its Voronoi cell.", "charges_tried": ["+1", "0", "−1"], "site": "3 of 6", "place_angstrom": [3.26, 2.95, 6.56], "bonds_of_the_O_that_was_there_in_r2scan": "Si at 1.60, Si at 1.62 Å", "the_host_cells_atoms_by_number_of_bonds_in_r2scan": {"Hf": {"5": 3, "6": 10, "7": 6, "8": 1}, "N": {"3": 8, "4": 12}, "O": {"2": 19, "3": 29, "4": 2}, "Si": {"4": 20}}, "structure_before_relaxing_made_from_the_r2scan_host": {"lattice_angstrom": [[11.173, -0.176, -0.069], [-0.179, 10.905, -0.076], [-0.07, -0.076, 11.481]], "positions_angstrom": {"Hf1": [9.82, 8.28, 0.69], "Hf2": [6.39, 10.63, 3.7], "Hf3": [3.21, 0.43, 2.74], "Hf4": [1.34, 8.07, 3.59], "Hf5": [1.79, 8.19, 10.33], "Hf6": [5.56, 7.29, 6.98], "Hf7": [5.02, 3.92, 2.46], "Hf8": [0.6, 6.17, 7.95], "Hf9": [10.5, 5.46, 2.31], "Hf10": [8.42, 5.91, 7.16], "Hf11": [3.77, 10.14, 5.66], "Hf12": [1.84, 3.45, 2.27], "Hf13": [9.34, 8.34, 8.86], "Hf14": [0.58, 10.73, 4.97], "Hf15": [7.4, 6.37, 3.82], "Hf16": [4.96, 10.08, 8.61], "Hf17": [9.96, 3.58, 8.81], "Hf18": [3.8, 6.68, 1.12], "Hf19": [6.39, 7.44, 10.22], "Hf20": [0.14, 4.32, 5.33], "N21": [3.0, 10.17, 9.88], "N22": [1.26, 10.11, 2.89], "N23": [10.41, 0.23, 6.31], "N24": [4.33, 10.01, 3.67], "N25": [6.77, 5.69, 5.77], "N26": [5.77, 7.52, 0.62], "N27": [3.21, 7.57, 2.92], "N28": [-0.15, 3.75, 3.24], "N29": [8.05, 8.77, 10.76], "N30": [10.16, 4.67, 6.95], "N31": [0.41, 4.94, 9.56], "N32": [5.6, 9.84, 10.6], "N33": [5.9, 3.23, 7.0], "N34": [0.13, 6.4, 4.53], "N35": [2.65, 0.86, 4.87], "N36": [6.21, 8.26, 3.45], "N37": [6.58, 3.26, 1.05], "N38": [10.32, 7.41, 7.2], "N39": [2.17, 6.42, 11.23], "N40": [5.38, 3.5, 9.83], "O41": [4.33, 7.89, 5.35], "O42": [5.39, 3.59, 4.41], "O43": [4.85, 5.0, 0.46], "O44": [5.8, 5.7, 2.91], "O45": [6.05, 0.85, 8.27], "O46": [3.55, 0.02, 7.58], "O47": [10.53, 1.79, 8.65], "O48": [4.35, 5.33, 6.32], "O49": [3.27, 4.53, 8.61], "O50": [7.12, 5.39, 10.91], "O51": [9.33, 2.32, 4.76], "O52": [8.28, 7.71, 2.04], "O53": [7.72, 0.86, 0.13], "O54": [5.73, 0.74, 5.55], "O55": [3.17, 4.92, 2.18], "O56": [9.19, 3.77, 10.67], "O57": [1.89, 7.54, 8.53], "O58": [3.61, 2.39, 2.49], "O59": [2.57, 3.73, 10.94], "O60": [8.31, -0.14, 4.65], "O61": [9.6, 10.22, 8.66], "O62": [3.36, 8.66, 0.29], "O63": [2.17, 3.65, 4.31], "O64": [8.97, 2.17, 2.0], "O65": [6.62, 1.28, 2.65], "O66": [8.96, 6.23, 9.4], "O67": [0.69, 4.64, 0.92], "O68": [8.75, 5.17, 3.04], "O69": [10.76, 0.79, 3.36], "O70": [9.62, 6.13, 0.47], "O71": [10.89, 8.16, 10.39], "O72": [1.35, 1.44, 1.63], "O73": [0.79, 2.49, 5.97], "O74": [1.96, 9.22, 5.37], "O75": [1.73, 5.15, 6.59], "O76": [4.94, 7.91, 8.85], "O77": [6.12, 5.7, 8.39], "O78": [7.99, 1.48, 6.75], "O79": [5.44, 9.36, 6.83], "O80": [8.77, 7.02, 5.28], "O81": [7.54, 7.78, 7.85], "O82": [10.33, 10.18, 1.06], "O83": [6.92, 9.84, 1.54], "O84": [10.72, 8.76, 4.64], "O85": [3.07, 1.92, 9.27], "O86": [7.95, 4.03, 8.35], "O87": [1.12, 0.15, 8.35], "O88": [0.06, 7.61, 2.02], "O89": [4.17, 0.23, 1.01], "Si90": [2.61, 0.43, 8.86], "Si91": [5.66, 4.38, 5.75], "Si92": [6.31, 4.06, 8.46], "Si93": [2.3, 2.42, 5.38], "Si94": [6.02, 4.16, 11.29], "Si95": [10.72, 0.36, 7.96], "Si96": [0.38, 0.22, 2.14], "Si97": [9.03, 0.92, 5.64], "Si98": [1.39, 4.95, 10.96], "Si99": [10.34, 7.39, 5.42], "Si100": [8.78, 5.3, 10.76], "Si101": [3.14, 4.48, 7.02], "Si102": [9.96, 2.28, 3.25], "Si103": [7.15, 10.2, -0.09], "Si104": [4.07, 10.05, -0.21], "Si105": [6.72, 8.21, 1.81], "Si106": [4.5, 8.25, 3.76], "Si107": [7.47, 1.9, 1.4], "Si108": [3.61, 3.38, 9.73], "Si109": [6.37, 1.56, 6.84], "N110": [3.26, 2.95, 6.56]}}, "gap_in_hse06_ev": 4.3, "gap_in_r2scan_ev": 3.34, "levels": [{"charges": "+1/0", "above_valence_edge_in_hse06_ev": 1.57, "below_conduction_edge_in_hse06_ev": 2.73, "above_valence_edge_in_r2scan_ev": 0.68}, {"charges": "0/−1", "above_valence_edge_in_hse06_ev": 1.1, "below_conduction_edge_in_hse06_ev": 3.21, "above_valence_edge_in_r2scan_ev": 0.66}, {"charges": "+1/−1", "above_valence_edge_in_hse06_ev": 1.33, "below_conduction_edge_in_hse06_ev": 2.97, "above_valence_edge_in_r2scan_ev": 0.67}], "vertical_levels": [{"from_charge": "0", "to_charge": "−1", "above_valence_edge_in_hse06_ev": 2.78, "below_conduction_edge_in_hse06_ev": 1.52}], "u_by_charge_in_hse06_ev": {"0": -0.48}, "states_in_hse06": [{"charge": "+1", "unpaired_electrons": 0, "carriers": "on or beside the defect", "lowest_of_the_charges_tried_at_fermi_levels": "below 1.33 eV", "formation_energy_in_hse06_ev": 3.79, "formation_energy_in_r2scan_ev": 4.54, "correction_included_in_hse06_ev": 0.11, "bonds_of_the_added_N": "N at 1.49, Si at 1.78, Si at 1.80 Å", "new_bonds_between_anions": ["N33–N110 at 1.49 Å"], "other_minima": [{"uncorrected_energy_over_this_in_hse06_ev": 0.65, "unpaired_electrons": 2, "carriers": "some trapped elsewhere in the film"}], "unpaired_electrons_tried_in_either_method": [0, 2], "starts": {"HSE06": 2, "r²SCAN": 17}, "largest_force_ev_per_angstrom": 0.025, "relaxed_positions_of_atoms_that_moved_over_0.15_angstrom": {"Hf20": [0.44, 4.47, 5.38], "N23": [10.57, 0.62, 6.22], "N28": [-0.04, 3.78, 3.36], "N33": [5.55, 3.2, 6.89], "O49": [3.13, 4.56, 8.68], "O51": [9.19, 2.36, 4.62], "O56": [9.04, 3.74, 10.57], "O61": [9.56, 10.15, 8.33], "O63": [2.28, 3.55, 4.41], "O64": [9.09, 2.32, 1.89], "O65": [6.82, 1.29, 2.66], "O73": [1.8, 3.14, 6.68], "O75": [1.85, 5.51, 6.62], "O77": [5.9, 5.71, 8.43], "O78": [7.97, 1.62, 6.68], "O86": [7.76, 4.02, 8.13], "Si91": [5.54, 4.53, 5.65], "Si92": [6.15, 4.11, 8.42], "Si93": [2.86, 2.47, 5.54], "N110": [4.08, 2.97, 6.74]}}, {"charge": "0", "unpaired_electrons": 1, "carriers": "on or beside the defect", "formation_energy_in_hse06_ev": 5.37, "formation_energy_in_r2scan_ev": 5.22, "bonds_of_the_added_N": "Si at 1.68, Si at 1.69 Å", "atoms_with_most_spin": [{"atom": "N110", "spin": 0.72}, {"atom": "N33", "spin": 0.13, "from_the_added_atom_angstrom": 2.6, "bonds": "Si at 1.73, Si at 1.74, Si at 1.76 Å"}], "other_minima": [{"uncorrected_energy_over_this_in_hse06_ev": 0.27, "unpaired_electrons": 1}], "unpaired_electrons_tried_in_either_method": [1], "starts": {"HSE06": 2, "r²SCAN": 19}, "largest_force_ev_per_angstrom": 0.02, "relaxed_positions_of_atoms_that_moved_over_0.15_angstrom": {"O73": [0.9, 2.55, 6.09], "N110": [3.34, 2.88, 6.69]}}, {"charge": "−1", "unpaired_electrons": 0, "lowest_of_the_charges_tried_at_fermi_levels": "above 1.33 eV", "formation_energy_in_hse06_ev": 6.46, "formation_energy_in_r2scan_ev": 5.87, "correction_included_in_hse06_ev": 0.06, "bonds_of_the_added_N": "Si at 1.66, Si at 1.73, Si at 1.78 Å", "other_minima": [{"uncorrected_energy_over_this_in_hse06_ev": 0.3, "unpaired_electrons": 0}], "unpaired_electrons_tried_in_either_method": [0], "starts": {"HSE06": 2, "r²SCAN": 9}, "largest_force_ev_per_angstrom": 0.038, "relaxed_positions_of_atoms_that_moved_over_0.15_angstrom": {"Hf6": [5.46, 7.2, 7.06], "Hf9": [10.29, 5.57, 2.34], "Hf12": [1.69, 3.45, 2.14], "Hf15": [7.05, 6.06, 3.98], "Hf19": [6.55, 7.28, 10.18], "N23": [10.63, 0.55, 6.25], "N25": [6.64, 5.69, 5.99], "N28": [-0.29, 3.91, 3.06], "N32": [5.54, 10.03, 10.68], "N34": [-0.03, 6.39, 4.46], "N35": [2.66, 0.81, 5.04], "N37": [6.4, 3.17, 1.1], "O42": [6.04, 4.04, 4.26], "O44": [5.38, 5.93, 2.8], "O45": [6.2, 0.76, 8.27], "O48": [4.31, 5.51, 6.6], "O49": [3.12, 4.26, 8.36], "O50": [7.09, 5.22, 10.98], "O51": [9.52, 2.49, 4.78], "O52": [8.4, 7.84, 1.96], "O55": [3.03, 4.89, 2.25], "O58": [3.58, 2.42, 2.69], "O60": [8.43, 0.02, 4.65], "O61": [9.58, 10.24, 8.4], "O63": [1.57, 3.11, 4.18], "O64": [8.82, 2.24, 2.08], "O66": [8.75, 6.32, 9.5], "O68": [8.52, 5.22, 3.01], "O73": [1.65, 3.1, 6.55], "O75": [1.74, 5.5, 6.33], "O76": [5.06, 7.93, 8.99], "O77": [6.13, 5.7, 8.55], "O80": [8.63, 6.94, 5.22], "O89": [4.0, 0.24, 1.04], "Si91": [5.4, 4.3, 5.8], "Si93": [2.57, 2.47, 5.3], "Si97": [9.15, 1.08, 5.63], "Si99": [10.19, 7.36, 5.37], "Si101": [2.96, 4.43, 6.74], "Si108": [3.54, 3.34, 9.6], "N110": [3.82, 3.54, 5.53]}}]}